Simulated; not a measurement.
{"formula": "Ba2MgNiIn6", "space_group": "R-3m", "property": "Bader charges", "method": {"name": "r²SCAN, with Bader's analysis of the density", "program": "our DFT code", "known_error": "In our tests on over 100 crystals, our DFT code's and VASP's mean charges of an element differed by 0.01 e in the median, and by about 0.3 e at most, in perchlorates, where our DFT code's match a calculation with all the electrons."}, "notes": ["A Bader charge is not an oxidation state: in a salt it's usually smaller, and in an alloy it also counts how the atoms share the space.", "Our own script averages the atoms' charges, and gives any maximum of the density on a bond between two like atoms of a non-metal or metalloid to those atoms.", "Electrons between the atoms, as in an electride, count as an atom's unless the density has a maximum there."], "structure": {"cell": {"a": 7.021, "c": 20.315}, "sites": [["Ba", "6c", 0, 0, 0.2913], ["Mg", "3a", 0, 0, 0], ["Ni", "3b", 0, 0, 0.5], ["In", "18h", 0.1455, 0.8545, 0.1139]], "relaxed_in": "r²SCAN", "starting_structure": "a calculated one from the Alexandria database"}, "values": {"mean_charges_e": {"Ba": 1.21, "Mg": 1.38, "Ni": -0.54, "In": -0.54}, "mean_basin_volumes_Å3": {"Ba": 32.1, "Mg": 9.0, "Ni": 16.6, "In": 33.2}}, "ground_state": {"method": "r²SCAN", "program": "our DFT code", "energy_above_hull_meV_per_atom": 112, "magnetic_order": "none"}, "run_times": {"this_property": ["Our DFT code, r²SCAN single point with Bader charges (10 atoms, 7×7×7 k-mesh): 48 s on 4 vCPUs (Intel Xeon)."]}}